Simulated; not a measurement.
{"film": "amorphous In–Ga–Zn oxide (In:Ga:Zn = 2:1:2)", "defect": "one added H", "method": "Plane-wave PAW DFT in VASP 6.6.1, with the potentials In_d, Ga_d_GW, Zn, O and H, at 450 eV, in a periodic amorphous cell of about 72 metal atoms, made self-consistent at the one k-point (¼, ¼, ¼). Each run begins with a rough one in PBEsol, which in a charged cell gives a BRMIX warning, as it starts from neutral atoms. Every run is a single point at a structure that r²SCAN relaxed in our DFT code, in a cell that a learned potential had quenched. A defect's structure is a minimum from a search about one site. It needn't be the lowest there, nor its charge the stable one. The cell has one defect for about 100 O, and a uniform background cancels any charge. Its O are matched to the perfect film's by the least movement, which also names any vacant site, and a distance from the defect is from the nearest of that site and its H. r²SCAN and LAK are meta-GGAs, and HSE06 is a screened hybrid. A quadrupole coupling, as NMR sees it, is C_Q = eQV_zz/h, where V_zz is the largest principal value in size of the electric field gradient at the nucleus, with the atoms at rest and no spin. η is that tensor's asymmetry, from 0 to 1, and near 1 the sign of C_Q means little. Q is 2.85783 for ²H, −25.58 for ¹⁷O, 772 for ¹¹⁵In, 107 for ⁷¹Ga and 122 for ⁶⁷Zn, in mb (Pyykkö, Mol. Phys. 116, 1328, 2018), the last good to 8%. The cores are frozen, so their polarisation is left out. The atoms described are any H, any hydroxyl's O, the nearest metal to any H on metal and, where electrons are trapped, the nearby metal or pair of metals whose spheres gain most s electrons in r²SCAN. Beside an H, those must also match the metals that hold the electrons in our DFT code. If that leaves no O or no metal, the most changed one is added, which is that within 4 Å whose 1s level the defect moves most, up or down. In, Ga and Zn count as bonded to O within 2.65, 2.35 and 2.5 Å, and to H within 2.45, 2.2 and 2.25, and H to O within 1.3.", "film's_making": "The film is modelled by 7 cubic, periodic and stoichiometric cells of 161 atoms, with no surface and no hydrogen of their own. A learned potential cooled each from a melt, at 10 K/ps from 1,900 to 700 K, at no pressure. 1 more of this film's cells was dropped for beginning to crystallise. r²SCAN relaxed the cells to zero pressure, though a cube keeps a shear stress of about 1 GPa, and aged them: it put a vacancy (neutral, and +2) or a proton at each O, or a hydride beside each metal atom, relaxed, undid that and relaxed again, and kept any form that was over 0.04 eV lower with no O–O or metal–metal bond. A wider search can still find lower ones. A sputtered or ALD film isn't made so, and its structure may differ.", "known_errors": "Against PySCF's r²SCAN with all electrons in 11 small molecules, the gradients at In, Ga and Zn were on average 10 to 12% too small with the usual potentials, and 2 to 4% with semicore ones, which free the next s and p shells. With either they were about 4% too small at O, and 3% too large at H. In four cells of amorphous InGaZnO₄, semicore potentials raised In's by 10%, Ga's by 9% and Zn's by 4%. No value here is corrected for that. In five defects' cells with the usual potentials, a cutoff of 600 eV or four k-points moved an element's in r²SCAN by under 1% on average. No larger cell was tried, and no second code has repeated a film.", "lab_check": "Against seven measured couplings of Zn, Ga and O in crystalline oxides and hydroxides, r²SCAN's median miss was 20%, which misses our bar of 15%, LAK's 20% and HSE06's 18%. r²SCAN's were 20 to 26% too small at three Ga, 43% at the one Zn, and up to 17% too large at three O. With semicore potentials, which we tried afterwards, its median miss was 18%. We found none at In or H, or in a film.", "series": "Quadrupole couplings: added H atoms in amorphous In–Ga–Zn oxide (In:Ga:Zn = 2:1:2)", "cell": {"name": "cell 6, site 87", "atoms_with_no_defect": "In28 Ga14 Zn28 O91", "side_Å": 12.82, "film's_density_g/cm³": 6.03}, "charge": "−1", "hydrogen_is": "a hydroxyl", "atoms_within_4_Å_of_the_defect_or_described_below,_by_their_numbers_in_this_cell,_xyz_in_Å": "H 161: 0.00 0.00 0.00; O 146: -0.89 -0.31 0.32; O 138: 1.28 0.74 -0.80; In 0: -0.10 2.47 -0.70; Zn 69: -2.17 -0.83 -1.21; Zn 57: 0.45 0.14 -2.59; In 14: -1.39 0.77 2.13; In 23: 2.49 -1.15 -0.29; O 79: 0.65 1.38 2.38; O 86: 0.90 -2.73 0.04; O 70: -0.81 -1.41 -2.44; In 15: -0.97 -2.50 1.20; O 87: -1.55 2.53 0.79; O 142: -0.98 1.71 -2.50; O 143: -0.61 -1.37 2.96; O 140: 2.00 -1.35 -2.39; O 88: 2.62 -1.04 1.90; In 3: 1.27 -0.28 3.39; O 129: -3.54 0.52 -1.06; In 19: 0.55 -3.02 -2.12; O 89: 1.71 3.38 0.06; In 6: 3.17 2.00 -0.71; Zn 55: 1.89 2.75 1.98; In 21: -3.75 -2.42 0.55", "about_this_form": ["A wider search in r²SCAN has since found a lower form at this site and charge.", "In r²SCAN this form's highest filled level lies over the conduction edge or within 0.3 eV of it, so in a larger cell the band may take its electrons.", "Its H is bonded as at charge +1, and metals nearby trap the two further electrons. Except in Ga-rich films with no In, such forms nearly always lie over their site's form at +1 in HSE06, even with the Fermi level at the conduction edge."], "nuclei": [{"nucleus": "²H of atom 161", "is": "a hydroxyl's H", "neighbours_(and_how_many_O_each_metal_has)": "nearest O at 0.993 and 1.68 Å; its O has Zn at 2.06 Å (4 O), In at 2.17 Å (6 O), In at 2.36 Å (4 O)", "C_Q_MHz": {"r²SCAN": 0.209, "LAK": 0.207, "HSE06": 0.21}, "η": {"r²SCAN": 0.02, "LAK": 0.02, "HSE06": 0.02}}, {"nucleus": "¹⁷O of atom 146", "is": "a hydroxyl's O", "neighbours_(and_how_many_O_each_metal_has)": "Zn at 2.06 Å (4 O), In at 2.17 Å (6 O), In at 2.36 Å (4 O); H at 0.993 Å", "from_the_defect_Å": 0.99, "in_the_perfect_film": "Zn at 2.01 Å (4 O), In at 2.10 Å (4 O), In at 2.23 Å (5 O), In at 2.28 Å (6 O)", "moved_from_there_Å": 1.41, "in_the_perfect_film_in_r²SCAN": {"C_Q_MHz": 2.53, "η": 0.59}, "C_Q_MHz": {"r²SCAN": -4.6, "LAK": -4.94, "HSE06": -4.63}, "η": {"r²SCAN": 0.66, "LAK": 0.58, "HSE06": 0.7}}, {"nucleus": "¹¹⁵In of atom 21", "is": "a metal with a share of the trapped electrons", "neighbours": "O at 2.10, 2.14, 2.15 and 2.24 Å; nearest metal Zn at 2.85 Å", "from_the_defect_Å": 4.5, "in_the_perfect_film": "O at 2.06, 2.11, 2.13, 2.14 and 2.23 Å; nearest metal Zn at 2.87 Å", "moved_from_there_Å": 0.17, "s_electrons_gained_in_r²SCAN": 0.1, "in_the_perfect_film_in_r²SCAN": {"C_Q_MHz": -253, "η": 0.51}, "C_Q_MHz": {"r²SCAN": 244, "LAK": 248, "HSE06": 262}, "η": {"r²SCAN": 0.62, "LAK": 0.66, "HSE06": 0.66}}, {"nucleus": "¹¹⁵In of atom 15", "is": "a metal with a share of the trapped electrons", "neighbours": "O at 2.10, 2.13, 2.21 and 2.36 Å; nearest metal In at 2.86 Å", "from_the_defect_Å": 2.94, "in_the_perfect_film": "O at 2.00, 2.05, 2.09 and 2.10 Å; nearest metal In at 3.40 Å", "moved_from_there_Å": 0.5, "s_electrons_gained_in_r²SCAN": 0.08, "in_the_perfect_film_in_r²SCAN": {"C_Q_MHz": -245, "η": 0.84}, "C_Q_MHz": {"r²SCAN": 166, "LAK": 174, "HSE06": 182}, "η": {"r²SCAN": 0.27, "LAK": 0.14, "HSE06": 0.12}}], "other_atoms_within_4_Å": {"columns": "the atom (and its neighbours), its distance from the defect in Å, C_Q in MHz in the perfect film in r²SCAN, the same here in r²SCAN, LAK and HSE06, and η here in r²SCAN", "rows": ["O 138 (In3Zn) 1.68 -2.40 -2.52 -2.37 -2.72 0.94", "In 0 (5 O) 2.57 -54 48 49 53 0.13", "Zn 69 (4 O) 2.62 -25.7 28.2 28.3 27.8 0.74", "Zn 57 (5 O) 2.63 -18.9 14.0 14.3 14.1 0.83", "In 14 (6 O) 2.65 -143 232 230 244 0.34", "In 23 (6 O) 2.76 216 201 198 211 0.16", "O 79 (In2Zn) 2.82 5.64 5.23 4.76 5.53 0.48", "O 86 (In3Ga) 2.88 1.86 1.51 1.43 1.53 0.28", "O 70 (In2Zn2) 2.93 2.31 2.02 1.93 2.16 0.60", "O 87 (In3Zn) 3.07 -2.35 -2.63 -2.44 -2.77 0.14", "O 142 (In2GaZn) 3.18 -3.58 -3.71 -3.52 -3.88 0.60", "O 143 (In3Zn) 3.32 2.18 1.67 1.43 1.80 0.26", "O 140 (In3Zn) 3.40 -3.46 -3.54 -3.32 -3.75 0.64", "O 88 (In2GaZn) 3.40 -1.24 1.49 1.43 1.61 0.48", "In 3 (5 O) 3.63 248 175 171 186 0.83", "O 129 (In2Zn) 3.73 2.85 3.09 2.78 3.30 0.26", "In 19 (6 O) 3.74 -104 -113 -112 -120 0.19", "O 89 (In2Zn2) 3.79 1.64 1.83 1.79 1.91 0.69", "In 6 (6 O, was 5 O) 3.82 254 239 238 252 0.80", "Zn 55 (4 O) 3.88 -15.8 -18.9 -19.1 -19.7 0.93"]}, "run_times": ["r²SCAN ground state, with core levels and field gradients, in VASP, 2 runs (161 to 162 atoms): 375 to 481 s each on 16 vCPUs (AMD EPYC, Intel Xeon).", "LAK ground state, with core levels and field gradients, in VASP (162 atoms): 911 s on 16 vCPUs (AMD EPYC).", "HSE06 ground state, with core levels and field gradients, in VASP (162 atoms): 2,077 s on 16 vCPUs (AMD EPYC)."]}